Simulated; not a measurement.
{"formula": "Ra2LuAmO6", "space_group": "Fm-3m", "property": "magnetic ordering temperature, exchange couplings and magnons", "method": {"name": "r²SCAN fit to collinear orders' energies, with a classical Monte Carlo", "program": "The DFT code and UppASD 6.0.2", "known_error": "Our tests had too few crystals with such spins to give its error."}, "notes": ["The couplings are from the energies of collinear orders, with the relaxed crystal held. 10 runs were made, in cells of up to 40 atoms. The k-meshes have 16 to 36 points.", "The Curie–Weiss temperature is much rougher than an ordering temperature, and can have the wrong sign where couplings compete.", "With the same couplings, quantum spins S would have mean-field and Curie–Weiss temperatures (S + 1)/S times as large as these classical ones.", "The remaining notes are on the crystal's structure and ground state.", "Nearly all the compounds of Am and Ra from which the hull is built are copies of like elements' compounds, so a missing competing phase is likelier than usual.", "A partly filled 5f shell has several states in r²SCAN, and a calculation can end in one that is up to 0.1 eV per atom above the lowest, with another gap and another ranking of the magnetic orders. In our tests against measurement, r²SCAN bound trivalent americium too weakly, by about 0.8 eV for each Am atom, and tetravalent by 0.4. So it can make americium divalent where it really isn't.", "r²SCAN puts the filled 5f levels of americium too high and the empty ones too low, so the real gap may be much wider than r²SCAN's, as it was by 1.5 to 2 eV in our tests of three dioxides.", "With spin–orbit coupling a gap in r²SCAN is usually too narrow, so it needn't be nearer the real one than the gap without.", "r²SCAN can choose the wrong magnetic order, or give one to a crystal that really has none."], "caution": "Some of these results are doubtful; see the notes after them.", "structure": {"cell": {"a": 8.679}, "sites": [["Ra", "8c", 0.25, 0.25, 0.25], ["Lu", "4a", 0, 0, 0], ["Am", "4b", 0.5, 0.5, 0.5], ["O", "24e", 0.2539, 0, 0]], "relaxed_in": "r²SCAN", "starting_structure": "a guess, made by putting other elements into another crystal's structure, with its cell estimated from like compounds, by learned potentials and a fit to DFT's volumes"}, "values": {"neel_temperature_K": null}, "ground_state": {"method": "r²SCAN", "program": "dft", "energy_above_hull_meV_per_atom": 0, "magnetic_order": "antiferromagnetic"}, "notes_on_the_results": {"notes": ["Because of the f moments of Am, none of the figures below is given as a value.", "They are fitted to E = −Σ J e·e over pairs of unit vectors, so a positive J favours parallel spins. There are 2 couplings, out to 8.7 Å, which take in those of longer bonds. The fit misses the energies by 0.12 meV per spin, where those energies span 13 meV per spin. The spins are Am 4.0 μB, by the orders' net moments. Spin–orbit coupling is left out, and the functional describes the f moments of Am badly, so what follows may be far from the truth.", "The chief couplings in meV, each with the first atom's number of such neighbours and how their spins lie: Am–Am +0.11 (12 at 6.14 Å, half opposed), −2.08 (6 at 8.68 Å, opposed).", "All of one atom's couplings add up to: Am +12.5 meV. In such a sum each counts as positive where it favours this order. In the model, parallel spins lie 12 meV per spin above this order, with the structure held.", "In the model this order is stable against every small turn, so no spiral, canting or other order lies lower.", "In a classical Monte Carlo (UppASD) it orders at 36 K, against 48 K in mean field. The order's stiffness depends on distant couplings, which stand in for all longer ones, so the Monte Carlo's figure is rough. The Curie–Weiss temperature is −43 K for these classical spins.", "Magnons, by UppASD's linear spin-wave theory without anisotropy: their band is 6.4 meV wide, and long waves travel at 4.7 km/s. But the long waves depend too much on distant couplings for that to be given as a value.", "The remaining notes are on the crystal's structure and ground state.", "The ground state's moments on americium are the spins alone, without the orbital moments that spin–orbit coupling brings. The real moments on americium, and their order, may be quite different, or they may vanish."]}, "run_times": {"this_property": ["r²SCAN single point, 6 runs (spin-polarised): from 60 s (20 atoms, 36 k-points) to 4.2 min (40 atoms, 16 k-points) on 4 vCPUs (Intel Xeon), summing to 12 min.", "r²SCAN single point, 4 runs (40 atoms, spin-polarised): from 59 s (18 k-points) to 97 s (16 k-points) on 16 vCPUs (Intel Xeon), summing to 5.2 min.", "UppASD, classical Heisenberg Monte Carlo temperature scan with the model's ground state and spin waves (2 spins and 18 couplings per cell, supercells of some thousands of spins): 20 s on 16 vCPUs (Intel Xeon).", "Together these used 2.3 vCPU-hours."]}}